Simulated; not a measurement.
{"step": "HfBr* → Hf* + Br*", "face": "HfN(100)", "about": "Part of a network of reactions for the thermal atomic layer deposition of HfN on itself. The slab was cut from the crystal at rev-vdW-DF2's lattice (a = 4.529 Å), and is 6.9 Å thick, with its lowest 50% of atoms held and Hf and N outermost. In rev-vdW-DF2 it had the lowest surface energy of 6 endings with the film's own formula, of 6 low-index faces that aren't polar, each in its smallest cell. In rev-vdW-DF2's tests of this slab with Cl, CO and an adatom, a finer k-mesh than the energies' moved an energy of adsorption by up to 0.02 eV (1.1%), a wider cell (where the site was the same) by 0.01 eV (0.6%), and more held layers by 0.07 eV (3.0%), where the percentages are of those energies' mean size. Its low work function can bring the program's warning of density in the vacuum, but 7.5 Å more vacuum moved the energies of NH₃, NH₂ and Br by at most 0.001 eV (0.1% of their binding). Vibrations are taken on a rigid slab, so by the reduced mass the stretch of a bond to one of its N, other than H's, can be a quarter or more too low.", "method": "Plane-wave PAW DFT in our DFT code. rev-vdW-DF2 made the structures and vibrations, from starts that learned potentials proposed, and r²SCAN+rVV10, optB88-vdW and RPBE are single points on those structures. optB88-vdW is close kin to rev-vdW-DF2, so their agreement shows little, and RPBE has no dispersion, so it binds large fragments too weakly. A star marks what is adsorbed. Each fragment is alone in its cell on a clean face, where a film that grows is crowded and rough. Energies are electronic, with no zero-point energy unless they say so. The slab is Hf40N40, with its lowest 40 atoms held, in a cell of 1.03 nm² by 22.5 Å, with a dipole correction. Its k-mesh is 2×2 shifted for structures and 3×3 for energies, which are extrapolated from a Gaussian smearing of 0.2 eV. Each energy had a search for lower electronic states. rev-vdW-DF2's also tested for a magnet, and the other methods have spin only where it found one. Wavenumbers are with the slab held still, so by the reduced mass the stretch of a bond to one of its atoms is too low, by up to about half where that atom is much the lighter. Reactants and products are each at their lowest found, and apart, from runs that aren't among those timed here. Atoms count as bonded within 1.22 times the sum of their covalent radii plus 0.1 Å, and hollows of different stacking aren't told apart.", "search": "The learned potential PET-MAD began 18 scans and 40 guesses with the bonds half made, and refined the lowest, which it also tried at 24 other places. Another learned potential climbed from 32 copies of the lowest tops. DFT tried 2 of the lowest paths, and a lower one may exist. Moves between sites and conformers are taken to be faster than the step. One calculator jumped between all these structures, which is the likely cause of any warning on its trajectory's energy.", "known_errors": ["Against 15 barriers of small molecules on Ru, Rh, Ir and NiAl, derived from measurements (three are those of functionals that match molecular beams, one of them RPBE), the mean absolute error was 0.41 eV (46% of the mean size) in rev-vdW-DF2, 0.50 (55%) in r²SCAN+rVV10, 0.35 (39%) in optB88-vdW and 0.16 (18%) in RPBE. On average rev-vdW-DF2 put the 7 from the gas 0.56 eV (77%) too low, the 5 splittings on the surface 0.29 eV (31%) too low and the 3 recombinations 0.28 eV (22%) too high. In rev-vdW-DF2, 29 differences between them of over 0.2 eV (0.87 on average) were 58% off, and 86% had the right sign. So rev-vdW-DF2 missed our pass mark (0.2 eV and 25%, with differences under 50% off and 85% right in sign). RPBE met it. Trends between faces are barely tested. No measured case had a halogen, a precursor or a large ligand, or was on Mo or a silicide.", "In all 26 whole reactions that were checked against tabulated enthalpies (of metal halides, carbonyls and RuO₄), all four methods put the way from the gaseous precursor to the film too far uphill, by a mean 1.6 to 1.9 eV a molecule (47% to 57% of the mean size). Their spread doesn't show this error, and how it's shared among the steps is unknown.", "A random 162 steps were searched again on PET-MAD alone, about three times as hard and from another seed. In rev-vdW-DF2 its top was over 0.1 eV lower (about 14% of a typical barrier) in 24, and that much higher in 11. Only 10 of the lower ones were converged saddles that lead to the products, and those were at most 0.5 eV lower.", "As a test of the program alone, VASP made r²SCAN+rVV10 single points on the same structures for 1099 steps of smaller fragments without spin. Its barriers differed from our DFT code's by a mean 0.004 eV (0.6% of their mean size), and by at most 0.03."], "outcome": "The top is a saddle that was converged on DFT's forces, with a negative curvature along its mode. DFT relaxations from its two sides gave the structures before and after it. Those could stop at 0.05 eV/Å, so either may be a shelf and no true minimum.", "top_above_the_reactants_eV": {"rev-vdW-DF2": 0.63, "r²SCAN+rVV10": 0.65, "optB88-vdW": 0.58, "RPBE": 0.65, "range": "0.07 eV, 11% of their mean size (0.07 eV without RPBE)"}, "reaction_energy_eV": {"rev-vdW-DF2": 0.56, "r²SCAN+rVV10": 0.51, "optB88-vdW": 0.5, "RPBE": 0.46, "range": "0.10 eV, 20% of their mean size (0.06 eV without RPBE)", "signs": "agree"}, "rates": {"about": "By transition-state theory, at kT/h over the highest in free energy of the top and the two sides, with no tunnelling, diffusion or count of equivalent paths. Where two fragments meet, a constant is per site, and is to be multiplied by both coverages. The adsorbate's atoms vibrate harmonically on a rigid slab, with imaginary modes and those under 50 cm⁻¹ raised to that, which understates the entropy of what is loosely bound.", "°C": [200, 300, 400], "forward": {"rev-vdW-DF2_zero_point_change_to_the_top_eV": -0.01, "rev-vdW-DF2_prefactor_over_the_top_at_300_°C_per_s": "2.3e+12", "log10_rate_constant_per_s": {"rev-vdW-DF2": [5.8, 6.9, 7.7], "r²SCAN+rVV10": [5.5, 6.7, 7.6], "optB88-vdW": [6.2, 7.3, 8.1], "RPBE": [5.5, 6.7, 7.6], "range": [0.7, 0.6, 0.5], "range_without_RPBE": [0.7, 0.6, 0.5]}}, "backward": {"rev-vdW-DF2_zero_point_change_to_the_top_eV": 0.0, "rev-vdW-DF2_prefactor_over_the_top_at_300_°C_per_s": "1.1e+12", "log10_rate_constant_per_s": {"rev-vdW-DF2": [11.4, 11.5, 11.6], "r²SCAN+rVV10": [10.7, 10.9, 11.1], "optB88-vdW": [11.2, 11.4, 11.5], "RPBE": [10.0, 10.4, 10.7], "range": [1.4, 1.1, 0.9], "range_without_RPBE": [0.7, 0.6, 0.5]}}}, "in_rev-vdW-DF2": {"apart": {"HfBr*": "Hf to 4 Hf and 1 N; Br to 1 Hf", "Hf*": "Hf to 4 Hf and 1 N", "Br*": "Br to 1 Hf"}, "along_the_path": {"before": {"eV_against_the_top_on_the_structures_mesh": -0.6, "parting_Hf1–Br2_Å": 2.64, "bonded": "Hf to 4 Hf and 1 N; Br to 1 Hf"}, "top": {"eV_against_the_top_on_the_structures_mesh": 0.0, "parting_Hf1–Br2_Å": 3.87, "bonded": "Hf to 4 Hf and 1 N; Br to 2 Hf"}, "after": {"eV_against_the_top_on_the_structures_mesh": -0.09, "parting_Hf1–Br2_Å": 5.09, "bonded": "Hf to 4 Hf and 1 N; Br to 1 Hf"}}, "at_the_top": {"bonds_to_the_slab_Å": {"Hf1–N(s)": [2.07], "Hf1–Hf(s)": [3.06, 3.06, 3.07, 3.09], "Br2–Hf(s)": [2.84, 3.09]}, "bader_charge_e": -0.39, "bader_charges_e": {"Hf1": 0.33, "Br2": -0.72}, "work_function_eV": {"clean": 2.87, "with_it": 3.28}, "d_band_centre_of_the_bonded_atoms_when_clean_eV": 1.44, "moment_of_the_cell_μB": 1.25, "largest_move_of_a_slab_atom_Å": 0.17, "wavenumbers_cm-1": "10i 64 69 71 128 149", "structure_Å": "Hf1 0.00 0.00 2.00; Br2 3.81 -0.44 2.50; Hf(s) 1.03 2.02 -0.06; Hf(s) 2.08 -1.03 0.01; Hf(s) -2.07 0.99 -0.04; Hf(s) -1.02 -2.09 -0.04; N(s) 0.00 -0.03 -0.07; Hf(s) 5.03 -0.04 -0.03"}}, "run_times": ["a search for a fragment's poses with the learned potential PET-MAD (82 atoms): 86 s on 16 vCPUs (Intel Xeon).", "a search for a step's saddles with the learned potential PET-MAD (82 atoms): 477 s on 16 vCPUs (Intel Xeon).", "rev-vdW-DF2 search for a saddle and its ends in our DFT code, with the learned potential PET-MAD choosing the steps, 2 runs (82 atoms): 789 to 1,046 s each on 16 vCPUs (AMD EPYC).", "rev-vdW-DF2 relaxation of a slab in our DFT code (80 atoms): 41 s on 16 vCPUs (AMD EPYC).", "rev-vdW-DF2 single point on a slab in our DFT code, with a search for lower electronic states, 3 runs (80 to 82 atoms): 29 to 522 s each on 16 vCPUs (AMD EPYC).", "r²SCAN+rVV10 single point on a slab in our DFT code, with a search for lower electronic states, 2 runs (80 to 82 atoms): 399 to 2,171 s each on 16 vCPUs (Intel Xeon).", "optB88-vdW single point on a slab in our DFT code, with a search for lower electronic states, 2 runs (80 to 82 atoms): 164 to 841 s each on 16 vCPUs (Intel Xeon).", "RPBE single point on a slab in our DFT code, with a search for lower electronic states, 2 runs (80 to 82 atoms): 51 to 293 s each on 16 vCPUs (AMD EPYC).", "searches for saddles and their ends with a learned potential, and not DFT (82 atoms): 15 s on one shared H100.", "rev-vdW-DF2 force constants of an adsorbate by finite differences in our DFT code (82 atoms): 694 s on 16 vCPUs (Intel Xeon)."]}